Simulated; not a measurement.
{"material": "amorphous SiO₂/largely crystalline HfO₂ with an oxide layer of 75% Ga and 25% Te", "family": "dipole layers between amorphous silica and largely crystalline hafnia", "design": {"dopant": "Te", "codopant": "Ga", "share": 75}, "added_cations_1e14_per_cm2": {"Ga": 5.44, "Te": 1.81}, "method": "Learned potentials made this structure. NEP89 quenched the two films, and PET-MAD relaxed them, and then, with every mass set to 25 u, melted the middle of the stack at 5000 K, held it at 3200 K for 4.5 ps, cooled it to 1400 K in 9 ps and then to 100 K, and relaxed it. r²SCAN at 500 eV (PAW, Γ point, dipole correction) then relaxed it for up to 12 steps, towards 0.12 eV/Å. Atoms tagged 0 stayed where the potentials put them, and those tagged 2 moved as one body. The undoped stacks' and crystalline oxides' values were calculated beforehand in the DFT code, with the same PAW files. A threshold shift is the vacuum step of a blank, which is the same stack with a layer of HfO₂, less this stack's.", "check_against_measurements": "This method missed its check: for six elements, differences between mean shifts were 0.32 V off, where 0.25 was allowed and predicting no change gives 0.44. That supports a large change's direction, and not its size. The other quantities are unchecked. No measured shift was compared for Ga. No measured shift was compared for Te.", "limits": "There is no silicon channel, gate metal or fixed charge, and the layer was put at the interface by hand. The potentials have no explicit long-range electrostatics. PET-MAD's energies favour large dipoles more than r²SCAN's do, so it probably exaggerates differences between layers. The slab's free faces can set its gap. The melt's height is fixed by an assumed volume for each oxide, which the added thickness mostly repeats.", "note": "This is one small glass. Its step scatters from glass to glass by 0.6 to 1.2 V, depending on the layer, so only the mean of many is a prediction. A state's shares are as the DFT code divides it among the atoms, and another division would give other shares.", "zero_of_the_shifts": "The blank only adds HfO₂ to HfO₂, which should shift nothing, yet its vacuum step lies 0.26 ± 0.05 V from that of the stack with no layer, for an unknown cause. So the zero of these shifts is unsure by about that much, and those from the blank were mostly more negative than the measured ones. This layer's mean shift is negative from the blank and positive from the stack with no layer, so the calculation doesn't show which way it moves a threshold.", "threshold_shift_of_all_cells_V": {"mean": -0.071, "standard_error": 0.067, "cells": 128, "mean_from_the_stack_with_no_layer": 0.193}, "r2SCAN": {"vacuum_step_hafnia_less_silica_eV": -1.877, "slab_gap_eV": 3.975, "highest_filled_state_shares": {"O": 0.94, "Si": 0.03, "Hf": 0.0, "Te": 0.0, "Ga": 0.03}, "lowest_empty_state_shares": {"O": 0.45, "Si": 0.0, "Hf": 0.39, "Te": 0.01, "Ga": 0.16}, "threshold_shift_V": 0.197, "largest_force_left_eV_per_angstrom": 0.228, "dopants": {"Ga": {"effective_coordination_number": 3.86, "oxygen_bond_angstrom": 1.85, "share_of_its_oxygens_on_Si": 0.36, "share_of_its_oxygens_on_Hf": 0.55}, "Te": {"effective_coordination_number": 3.16, "oxygen_bond_angstrom": 1.91, "share_of_its_oxygens_on_Si": 0.33, "share_of_its_oxygens_on_Hf": 0.17}}, "Si_O_Si_bridges": 43, "oxygens_on_one_Si": 10, "O_O_bonds": 0}, "structure_from_the_learned_potentials": {"cell_angstrom": [10.5, 10.5, 29.0], "elements": "O O Si O O Si O Si Si O O O Si O O O O O O O O O O Si O O O O O Si Si O Si Si O O O O Si O O O O Si Si O Si Si Si O O Si Si O Si O O O Si O O O Si O Si O O Si O O O Si O O Hf O O O Hf O Hf O O O O O O Hf O O Hf O O O O O Hf O Hf O Hf O Hf O Hf Hf O Hf Hf Hf O Hf O O Hf O O Hf O Hf O Hf O O O O O O O O Hf Hf O Hf O O O O Hf O Hf O O O O O O O O Te O Ga O Te O O O O Ga Ga O O Ga Ga Ga", "tags": "101110010000011110111100011001100101111000100010100000101101001000011010121221211211122112111121122211222212222121212122112212211112111222211212111111111111111111111", "positions_angstrom": [[7.276, 6.756, 11.328], [4.267, 9.809, 8.762], [2.438, 2.846, 10.41], [10.34, 2.478, 13.649], [1.125, 2.428, 11.272], [1.011, 0.326, 6.715], [6.202, 9.382, 6.842], [7.315, 0.002, 12.3], [4.406, 6.244, 7.183], [1.91, 1.123, 5.613], [3.037, 5.492, 7.574], [6.726, 3.792, 5.154], [10.164, 8.204, 6.602], [0.981, 6.421, 10.176], [9.827, 6.066, 12.345], [1.327, 0.353, 12.779], [7.241, 1.413, 11.427], [7.624, 4.59, 7.572], [2.225, 9.65, 10.539], [5.763, 10.129, 12.702], [2.313, 2.96, 13.509], [3.092, 1.47, 9.83], [8.337, 10.475, 7.832], [10.288, 6.881, 9.144], [7.386, 8.302, 8.881], [1.903, 3.859, 9.291], [7.768, 9.386, 11.23], [5.408, 3.419, 7.436], [9.9, 5.67, 8.138], [1.891, 9.434, 12.116], [8.214, 6.279, 12.625], [10.489, 1.35, 7.42], [3.357, 1.663, 6.14], [0.785, 6.528, 11.81], [8.288, 2.269, 6.5], [1.879, 5.525, 12.517], [3.247, 9.122, 12.974], [4.126, 4.915, 13.77], [7.821, 8.007, 10.416], [9.252, 4.658, 5.65], [2.946, 2.609, 7.421], [0.332, 9.541, 5.989], [6.174, 5.686, 15.494], [2.288, 4.052, 7.749], [7.985, 3.82, 6.182], [8.599, 2.178, 9.136], [7.775, 2.647, 10.446], [4.647, 9.438, 7.221], [2.847, 10.45, 9.273], [0.233, 6.815, 5.967], [1.908, 10.267, 7.939], [6.268, 4.406, 8.425], [8.918, 1.454, 7.739], [4.84, 5.424, 5.818], [2.962, 4.328, 12.82], [10.433, 8.205, 8.216], [3.458, 3.69, 11.382], [8.808, 3.411, 11.384], [7.622, 9.087, 7.495], [9.318, 7.489, 10.249], [4.16, 0.255, 6.368], [5.475, 5.844, 8.392], [1.161, 1.988, 12.824], [4.175, 7.852, 6.974], [10.364, 5.351, 6.605], [8.543, 8.26, 6.443], [1.026, 4.237, 6.748], [4.563, 5.577, 15.229], [6.578, 3.64, 9.837], [4.233, 2.712, 5.224], [8.186, 10.462, 13.655], [5.255, 3.833, 5.839], [8.299, 8.252, 16.236], [6.636, 0.808, 23.786], [6.913, 2.586, 19.7], [6.64, 4.307, 23.796], [1.385, 0.806, 23.786], [7.999, 0.872, 20.03], [2.681, 9.548, 23.417], [0.227, 9.536, 18.057], [6.827, 6.01, 19.662], [9.407, 2.556, 22.027], [2.696, 10.051, 17.893], [8.014, 4.329, 19.84], [9.464, 0.567, 16.351], [9.078, 7.808, 23.838], [6.685, 6.054, 21.834], [4.288, 4.169, 18.303], [5.494, 4.245, 20.113], [6.681, 9.557, 21.829], [1.413, 6.14, 19.73], [8.23, 2.497, 14.785], [2.72, 7.733, 19.354], [5.554, 7.795, 20.276], [6.686, 2.564, 21.832], [7.997, 7.73, 19.841], [9.463, 4.385, 18.263], [1.433, 6.052, 21.834], [2.683, 2.551, 23.42], [6.637, 7.809, 23.787], [6.818, 9.561, 19.75], [0.251, 2.428, 18.11], [7.933, 9.554, 23.412], [4.153, 9.55, 22.027], [0.019, 0.805, 22.312], [7.934, 2.554, 23.416], [5.506, 0.792, 20.182], [7.934, 6.054, 23.419], [2.682, 6.049, 23.422], [0.018, 7.804, 22.313], [3.827, 7.802, 23.844], [4.156, 0.787, 18.611], [3.831, 4.3, 23.846], [1.494, 8.768, 15.429], [5.268, 7.802, 22.316], [0.251, 7.913, 20.158], [4.156, 6.052, 22.033], [9.358, 0.8, 18.515], [1.385, 7.801, 23.789], [0.022, 4.305, 22.317], [2.706, 4.62, 19.45], [1.577, 9.572, 19.633], [9.078, 0.802, 23.837], [9.405, 9.556, 22.021], [5.518, 2.011, 14.248], [3.826, 0.796, 23.84], [1.436, 2.561, 21.833], [2.786, 0.769, 20.089], [0.259, 4.277, 20.079], [0.26, 0.78, 20.101], [10.311, 2.316, 15.783], [5.272, 4.304, 22.32], [8.225, 2.539, 18.033], [1.591, 2.56, 19.636], [3.036, 2.478, 18.23], [4.158, 2.554, 22.033], [1.432, 9.552, 21.83], [9.081, 4.303, 23.84], [5.267, 0.802, 22.314], [8.204, 9.633, 18.302], [9.232, 7.816, 18.253], [1.389, 4.304, 23.794], [9.894, 4.16, 16.347], [9.406, 6.054, 22.03], [7.776, 4.916, 13.373], [4.042, 4.559, 16.383], [5.247, 9.435, 18.364], [3.966, 7.061, 15.353], [6.77, 0.53, 16.217], [6.618, 2.349, 15.806], [0.994, 8.098, 12.255], [7.434, 6.912, 15.33], [8.12, 6.036, 17.948], [4.36, 0.554, 13.58], [5.192, 6.144, 18.345], [1.497, 1.331, 15.786], [0.145, 6.193, 18.209], [4.268, 10.066, 15.17], [4.449, 7.795, 18.758], [8.187, 10.014, 15.455], [5.509, 2.445, 18.18], [7.974, 7.449, 13.716], [1.397, 10.163, 16.525], [8.692, 3.379, 13.175], [3.145, 8.537, 14.801]]}, "structure_after_r2SCAN": {"cell_angstrom": [10.5, 10.5, 29.0], "elements": "O O Si O O Si O Si Si O O O Si O O O O O O O O O O Si O O O O O Si Si O Si Si O O O O Si O O O O Si Si O Si Si Si O O Si Si O Si O O O Si O O O Si O Si O O Si O O O Si O O Hf O O O Hf O Hf O O O O O O Hf O O Hf O O O O O Hf O Hf O Hf O Hf O Hf Hf O Hf Hf Hf O Hf O O Hf O O Hf O Hf O Hf O O O O O O O O Hf Hf O Hf O O O O Hf O Hf O O O O O O O O Te O Ga O Te O O O O Ga Ga O O Ga Ga Ga", "tags": "101110010000011110111100011001100101111000100010100000101101001000011010121221211211122112111121122211222212222121212122112212211112111222211212111111111111111111111", "positions_angstrom": [[7.206, 7.033, 11.457], [4.267, 9.809, 8.762], [2.394, 2.845, 10.404], [10.202, 2.627, 13.542], [1.076, 2.423, 11.244], [1.011, 0.326, 6.715], [6.202, 9.382, 6.842], [7.295, 0.11, 12.203], [4.406, 6.244, 7.183], [1.91, 1.123, 5.613], [3.037, 5.492, 7.574], [6.726, 3.792, 5.154], [10.164, 8.204, 6.602], [0.933, 6.424, 10.216], [9.689, 6.121, 12.408], [1.181, 0.395, 12.77], [7.218, 1.551, 11.411], [7.624, 4.59, 7.572], [2.1, 9.7, 10.485], [5.741, 10.167, 12.553], [2.221, 2.997, 13.493], [3.095, 1.48, 9.835], [8.337, 10.475, 7.832], [10.288, 6.881, 9.144], [7.386, 8.302, 8.881], [1.876, 3.854, 9.277], [7.882, 9.566, 11.122], [5.408, 3.419, 7.436], [9.9, 5.67, 8.138], [1.746, 9.492, 12.054], [8.071, 6.375, 12.72], [10.489, 1.35, 7.42], [3.357, 1.663, 6.14], [0.646, 6.56, 11.839], [8.288, 2.269, 6.5], [1.711, 5.522, 12.526], [3.166, 9.231, 12.82], [4.008, 5.054, 13.665], [7.841, 8.113, 10.424], [9.252, 4.658, 5.65], [2.946, 2.609, 7.421], [0.332, 9.541, 5.989], [5.946, 5.748, 15.441], [2.288, 4.052, 7.749], [7.985, 3.82, 6.182], [8.599, 2.178, 9.136], [7.784, 2.727, 10.401], [4.647, 9.438, 7.221], [2.837, 10.464, 9.262], [0.233, 6.815, 5.967], [1.908, 10.267, 7.939], [6.268, 4.406, 8.425], [8.918, 1.454, 7.739], [4.84, 5.424, 5.818], [2.844, 4.377, 12.785], [10.433, 8.205, 8.216], [3.384, 3.714, 11.377], [8.865, 3.526, 11.241], [7.622, 9.087, 7.495], [9.282, 7.46, 10.238], [4.16, 0.255, 6.368], [5.475, 5.844, 8.392], [1.047, 2.042, 12.814], [4.175, 7.852, 6.974], [10.364, 5.351, 6.605], [8.543, 8.26, 6.443], [1.026, 4.237, 6.748], [4.372, 5.842, 15.072], [6.555, 3.676, 9.837], [4.233, 2.712, 5.224], [8.108, 10.577, 13.583], [5.255, 3.833, 5.839], [7.992, 8.64, 16.193], [6.147, 1.236, 23.566], [6.458, 3.039, 19.476], [6.15, 4.736, 23.576], [0.895, 1.234, 23.566], [7.519, 1.328, 19.852], [2.191, 9.977, 23.197], [-0.122, 9.873, 17.832], [6.322, 6.447, 19.434], [8.917, 2.984, 21.807], [2.367, 10.363, 17.751], [7.541, 4.831, 19.54], [9.072, 0.959, 16.27], [8.588, 8.236, 23.618], [6.195, 6.483, 21.614], [3.836, 4.57, 18.076], [5.023, 4.682, 19.902], [6.192, 9.986, 21.609], [0.964, 6.544, 19.527], [7.997, 2.691, 14.585], [2.279, 8.122, 19.185], [5.076, 8.236, 20.06], [6.196, 2.992, 21.612], [7.526, 8.078, 19.561], [9.049, 4.77, 18.0], [0.943, 6.48, 21.614], [2.194, 2.98, 23.2], [6.147, 8.237, 23.568], [6.384, 9.989, 19.547], [-0.141, 2.855, 17.899], [7.443, 9.983, 23.193], [3.663, 9.979, 21.807], [-0.471, 1.234, 22.093], [7.444, 2.982, 23.197], [5.039, 1.219, 19.964], [7.444, 6.483, 23.199], [2.192, 6.478, 23.202], [-0.471, 8.233, 22.093], [3.337, 8.23, 23.624], [3.733, 1.218, 18.394], [3.342, 4.728, 23.626], [1.406, 8.934, 15.356], [4.778, 8.23, 22.096], [-0.206, 8.327, 19.953], [3.666, 6.48, 21.814], [8.921, 1.256, 18.366], [0.895, 8.23, 23.569], [-0.468, 4.733, 22.097], [2.236, 5.01, 19.236], [1.16, 9.978, 19.445], [8.588, 1.23, 23.618], [8.915, 9.984, 21.801], [5.391, 2.199, 13.776], [3.336, 1.225, 23.62], [0.946, 2.99, 21.613], [2.336, 1.204, 19.868], [-0.212, 4.689, 19.869], [-0.186, 1.19, 19.9], [10.004, 2.616, 15.655], [4.783, 4.732, 22.1], [7.824, 2.964, 17.88], [1.17, 2.997, 19.436], [2.601, 2.888, 18.015], [3.668, 2.983, 21.813], [0.942, 9.981, 21.61], [8.591, 4.731, 23.62], [4.777, 1.23, 22.094], [7.853, 10.067, 18.213], [8.87, 8.264, 18.053], [0.899, 4.733, 23.575], [9.475, 4.506, 16.103], [8.916, 6.483, 21.81], [7.471, 4.939, 13.135], [3.572, 4.975, 16.192], [4.877, 9.861, 18.132], [3.981, 7.39, 15.093], [6.426, 0.867, 15.974], [6.286, 2.635, 15.409], [0.882, 8.143, 12.245], [7.324, 6.92, 15.625], [7.685, 6.442, 17.496], [4.27, 0.688, 13.169], [4.718, 6.59, 18.123], [1.148, 1.546, 15.655], [-0.301, 6.584, 18.007], [4.005, 10.496, 14.893], [3.99, 8.261, 18.523], [7.878, 10.309, 15.375], [5.09, 2.886, 17.95], [7.946, 7.35, 13.986], [1.103, 10.379, 16.344], [8.594, 3.554, 13.002], [3.052, 8.838, 14.683]]}, "run_times": ["melt and quench of 2 cells with the learned potential PET-MAD, 64 runs (165 atoms): 2,039 to 6,008 s each on 4 vCPUs (AMD EPYC, Intel Xeon).", "r²SCAN relaxation, 128 runs (165 atoms): 120 to 684 s each on 16 vCPUs (AMD EPYC, Intel Xeon).", "HSE06 single point, 4 runs (165 atoms): 611 to 783 s each on 16 vCPUs (AMD EPYC)."]}